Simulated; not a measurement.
{"material": "amorphous Si₆₂Sr₃₈ oxynitride with 37% N", "family": "silicate glasses and oxynitrides", "design": {"base": "Si", "second": "Sr", "second_percent": 38, "third": null, "third_percent": 0, "fourth": null, "fourth_percent": 0, "nitrogen": 37}, "nominal_atomic_percent": {"N": 21.37, "O": 36.39, "Si": 26.19, "Sr": 16.05}, "method": "One cell of this glass, which learned potentials quenched from the melt and DFT then relaxed. One cell's values scatter about the glass's. Springs kept the hot anions from pairing. So fast a quench leaves more disorder than a real glass has, and the composition may really crystallise or unmix. VASP then calculated the cells in r²SCAN+rVV10 at one k-point, without spin. A cell counts as relaxed if no force is over 0.15 eV/Å. A learned potential proposes how the ions follow a strain or a field, and directions in which it slides are pinned. That can leave one cell's modulus a fifth too high. The moduli are Voigt's averages, an upper bound. Neighbours are counted within 1.32 times the cation's usual distance to its three nearest anions, and their means are over the cations. The mean bond length averages each kind of bond's median. The formation energy is from the elements' crystals and molecules, whose runs had their own cutoff and k-meshes, with no correction. The electrons' responses are plain r²SCAN's. The spectrum is of independent electrons on a finer mesh, with the empty bands raised by HSE06's shift. Tauc's line is fitted where α is 30,000 to 200,000 per cm, and no gap is given where it ends well below the cells' lowest transitions. The index is at 633 nm, from ε∞ in a finite field, with that spectrum's dispersion.", "check_against_measurements": {"summary": "Against measurements on dense films and bulk glasses of oxides and oxynitrides, this method's mean error, and its root-mean-square error in a change, were: density 1% low and 5% (45 cases); Young's modulus 18% low and 21% (29 cases); index 1% high and 3% (34 cases); dielectric constant κ 3% low and 37% (76 cases); Tauc gap 13% low and 23% (31 cases, and 1 with no value). Over amorphous materials of all sorts, they were 1% high and 2% for 50 bond lengths, and 1% high and 13% for 53 coordination numbers. No formation energy or thermal conductivity was compared.", "properties": {"density": {"bar": "met", "least_change_taken_as_resolved": "12%"}, "Young's modulus": {"bar": "missed, with an error in a change of 21% (23% among films), against a bar of 11% and 64% for predicting no change", "least_change_taken_as_resolved": "26%"}, "refractive index": {"bar": "missed, with an error in a change of 4.1% among films, against a bar of 3.5% and 19% for predicting no change", "least_change_taken_as_resolved": "7%"}, "dielectric constant κ": {"bar": "missed, with an error in a change of 37% (45% among films), against a bar of 15% and 90% for predicting no change", "least_change_taken_as_resolved": "57%"}, "Tauc gap": {"bar": "missed, with an error in a change of 23%, against a bar of 9% and 39% for predicting no change", "least_change_taken_as_resolved": "26%"}, "mean bond length": {"bar": "missed, with an error in a change of 2.7% among films, against a bar of 2% and 22% for predicting no change", "least_change_taken_as_resolved": "4%"}, "mean coordination number": {"bar": "missed, with an error in a change of 13% (15% among films), against a bar of 10% and 69% for predicting no change", "least_change_taken_as_resolved": "17%"}}}, "atoms_in_the_cell": {"N": 22, "O": 37, "Si": 27, "Sr": 16}, "density_g_per_cm3": 3.435, "youngs_modulus_gpa": 97.631, "mean_coordination": 5.0, "mean_bond_length_angstrom": 2.149, "formation_energy_ev_per_atom": -2.412, "bulk_modulus_gpa": 65.86, "shear_modulus_gpa": 38.961, "failures": [], "structure_from_the_learned_potential": {"cubic_cell_side_angstrom": 11.42, "positions_angstrom": {"N": [[1.333, 9.419, 4.813], [1.462, 11.32, 7.07], [1.854, 4.912, 8.276], [2.77, 8.736, 7.13], [4.96, 2.722, 4.746], [3.857, 5.36, 4.571], [3.656, 10.843, 8.857], [2.471, 2.059, 8.735], [8.685, 9.954, 0.061], [2.682, 3.383, 6.216], [10.12, 7.731, 11.306], [2.44, 3.034, 3.512], [4.465, 8.503, 9.474], [4.572, 3.988, 8.403], [3.561, 1.679, 0.011], [0.985, 4.723, 1.689], [7.127, 7.749, 10.818], [7.386, 0.118, 2.09], [0.595, 11.241, 2.766], [7.004, 9.914, 9.131], [6.712, 7.293, 8.03], [5.106, 10.078, 11.342]], "O": [[5.718, 3.209, 10.91], [3.055, 9.981, 2.871], [7.507, 3.93, 6.309], [0.856, 1.124, 10.713], [6.551, 5.319, 9.872], [9.992, 9.406, 4.494], [2.283, 9.473, 10.91], [5.357, 2.607, 1.972], [1.652, 3.694, 10.714], [7.071, 2.927, 8.75], [11.34, 2.421, 2.47], [8.926, 6.232, 9.352], [9.591, 1.039, 3.719], [0.038, 4.318, 4.204], [6.418, 1.438, 6.712], [4.821, 0.062, 4.599], [5.388, 9.451, 7.038], [6.247, 4.73, 3.335], [9.898, 0.715, 1.156], [8.263, 7.747, 1.886], [4.957, 6.71, 2.217], [9.02, 1.922, 7.016], [0.931, 8.608, 2.159], [9.665, 10.828, 8.959], [11.176, 7.046, 4.781], [0.011, 5.774, 10.026], [11.41, 8.934, 6.792], [3.717, 4.319, 0.849], [7.941, 9.152, 6.488], [7.964, 0.665, 10.694], [7.418, 2.374, 3.633], [9.37, 5.145, 0.322], [7.563, 11.263, 4.754], [2.379, 6.279, 11.338], [10.936, 3.409, 9.195], [5.855, 7.164, 4.608], [3.943, 0.963, 6.758]], "Si": [[9.95, 6.205, 10.636], [4.494, 2.94, 0.581], [7.364, 6.681, 9.4], [8.399, 10.611, 9.88], [2.201, 1.984, 10.468], [3.434, 3.681, 4.737], [7.542, 2.589, 7.182], [5.96, 3.114, 3.444], [4.07, 9.328, 8.006], [5.147, 1.239, 5.669], [1.428, 9.82, 3.118], [1.474, 9.692, 6.566], [2.802, 0.593, 7.875], [7.923, 0.757, 3.533], [6.888, 8.896, 7.62], [5.867, 3.914, 9.396], [0.703, 4.443, 9.346], [0.983, 3.671, 3.023], [10.801, 0.885, 2.59], [2.985, 3.625, 7.856], [2.185, 4.843, 0.56], [5.984, 8.987, 10.298], [11.195, 8.593, 5.13], [5.105, 6.041, 3.668], [3.712, 9.903, 10.338], [8.586, 8.268, 0.383], [8.381, 0.045, 0.799]], "Sr": [[11.123, 1.258, 8.438], [5.662, 0.907, 9.537], [1.44, 5.619, 5.776], [6.861, 5.67, 1.013], [10.855, 6.695, 2.307], [4.175, 9.052, 4.895], [7.727, 8.865, 4.04], [2.161, 0.947, 4.725], [0.065, 10.124, 0.19], [9.409, 3.376, 4.937], [9.357, 10.923, 6.324], [10.584, 3.064, 0.21], [4.726, 0.108, 1.996], [1.966, 7.294, 9.282], [5.729, 5.509, 6.56], [3.21, 7.989, 1.302]]}}, "structure_relaxed_by_dft": {"cubic_cell_side_angstrom": 11.394, "positions_angstrom": {"N": [[1.313, 9.367, 4.795], [1.464, 11.299, 7.018], [1.863, 4.903, 8.258], [2.729, 8.69, 7.115], [4.97, 2.705, 4.745], [3.849, 5.352, 4.57], [3.624, 10.797, 8.826], [2.463, 2.039, 8.72], [8.656, 9.937, 0.065], [2.685, 3.371, 6.205], [10.099, 7.71, 11.283], [2.451, 3.015, 3.496], [4.445, 8.471, 9.457], [4.574, 3.918, 8.401], [3.58, 1.662, 0.005], [1.009, 4.723, 1.665], [7.128, 7.732, 10.786], [7.364, 0.133, 2.093], [0.608, 11.22, 2.742], [6.977, 9.901, 9.096], [6.716, 7.284, 8.008], [5.095, 10.053, 11.318]], "O": [[5.748, 3.2, 10.91], [3.034, 9.944, 2.86], [7.479, 3.932, 6.283], [0.859, 1.115, 10.715], [6.529, 5.319, 9.844], [9.95, 9.418, 4.456], [2.262, 9.453, 10.886], [5.364, 2.589, 1.978], [1.684, 3.676, 10.685], [7.09, 2.929, 8.74], [11.317, 2.431, 2.467], [8.923, 6.188, 9.33], [9.587, 1.043, 3.725], [0.067, 4.354, 4.169], [6.42, 1.43, 6.733], [4.793, 0.032, 4.599], [5.352, 9.4, 7.01], [6.222, 4.735, 3.321], [9.876, 0.723, 1.153], [8.237, 7.731, 1.893], [4.942, 6.737, 2.231], [9.027, 1.943, 6.994], [0.901, 8.562, 2.159], [9.641, 10.81, 8.933], [11.088, 7.025, 4.79], [0.019, 5.731, 10.047], [11.345, 8.934, 6.776], [3.74, 4.31, 0.855], [7.913, 9.162, 6.453], [7.928, 0.673, 10.66], [7.449, 2.418, 3.597], [9.332, 5.129, 0.355], [7.521, 11.308, 4.767], [2.418, 6.256, 11.254], [10.929, 3.383, 9.194], [5.852, 7.15, 4.63], [3.964, 0.964, 6.761]], "Si": [[9.926, 6.178, 10.632], [4.508, 2.923, 0.588], [7.366, 6.67, 9.374], [8.372, 10.589, 9.855], [2.209, 1.964, 10.452], [3.434, 3.671, 4.726], [7.543, 2.596, 7.169], [5.963, 3.114, 3.444], [4.039, 9.278, 7.985], [5.165, 1.218, 5.661], [1.403, 9.784, 3.106], [1.449, 9.663, 6.54], [2.798, 0.584, 7.845], [7.917, 0.79, 3.525], [6.87, 8.884, 7.59], [5.875, 3.898, 9.391], [0.721, 4.422, 9.337], [1.0, 3.674, 2.999], [10.786, 0.893, 2.584], [2.986, 3.602, 7.849], [2.213, 4.833, 0.538], [5.971, 8.962, 10.268], [11.127, 8.579, 5.115], [5.102, 6.039, 3.673], [3.7, 9.874, 10.319], [8.57, 8.252, 0.388], [8.352, 0.056, 0.791]], "Sr": [[11.108, 1.242, 8.42], [5.637, 0.912, 9.462], [1.44, 5.643, 5.768], [6.805, 5.675, 0.998], [10.788, 6.635, 2.332], [4.127, 8.981, 4.872], [7.677, 8.88, 4.023], [2.211, 0.905, 4.676], [0.053, 10.111, 0.205], [9.417, 3.427, 4.936], [9.33, 10.922, 6.308], [10.558, 3.055, 0.212], [4.72, 0.087, 1.987], [1.848, 7.322, 9.271], [5.694, 5.506, 6.578], [3.175, 7.957, 1.289]]}}, "run_times": ["melt and quench on the learned potential PET-MAD-S 1.6 (with VASP's single points, to correct its pressure), 6 runs (102 to 104 atoms): 3,918 to 5,183 s each on 4 vCPUs (Intel Xeon).", "r²SCAN+rVV10 relaxation in VASP, 6 runs (102 to 104 atoms): 236 to 2,550 s each on 16 vCPUs (AMD EPYC, Intel Xeon).", "r²SCAN response to a field in VASP, 4 runs (102 to 104 atoms): 689 to 954 s each on 16 vCPUs (Intel Xeon).", "r²SCAN+rVV10 force constants in VASP, 4 runs (102 to 104 atoms): 433 to 852 s each on 16 vCPUs (AMD EPYC, Intel Xeon).", "r²SCAN+rVV10 elastic constants in VASP, 6 runs (102 to 104 atoms): 673 to 1,516 s each on 16 vCPUs (AMD EPYC, Intel Xeon).", "HSE06 levels in VASP, 4 runs (102 to 104 atoms): 178 to 289 s each on 16 vCPUs (AMD EPYC, Intel Xeon).", "r²SCAN optical spectrum in VASP, 4 runs (102 to 104 atoms): 451 to 1,114 s each on 16 vCPUs (AMD EPYC, Intel Xeon)."]}